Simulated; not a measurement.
{"formula": "Yb3Ni", "space_group": "Pnma", "property": "electric field gradients and quadrupole couplings", "method": {"name": "r²SCAN", "program": "our DFT code", "known_error": "In our tests on 74 crystals, 83 quadrupole couplings of various elements lay typically 10% from the measured ones, and within 25% four times in five, though small ones can be far off."}, "notes": ["The gradients are for atoms at rest. Vzz is the tensor's principal value of largest size. A coupling is the size of eQVzz/h, for the isotope's tabulated quadrupole moment Q (Stone, IAEA, INDC(NDS)-0833, 2021). A site's number counts its element's sites in the structure's order.", "Spin–orbit coupling is left out, which can move the gradients at and beside Yb. In our tests it moved some heavy elements' by next to nothing, and Bi's in Bi₂Se₃ by over half.", "The gradient at Ni is less sure than the known error says. In our repeats of gradients over 0.3 × 10²¹ V/m² that passed our other checks, our DFT code's and VASP's sizes differed by over a quarter at 17 of 48 sites of Ni and 12 of 44 of Ir, against 4% of all others.", "The remaining notes are on the crystal's structure and ground state.", "r²SCAN binds trivalent Yb too weakly, by about 0.6 eV for each Yb atom beyond its usual error, and divalent YbCl₂ by 0.4, in our tests against measurement. It also puts Yb's filled 4f levels too high, which narrows the gap of a compound of divalent Yb or closes it."], "caution": "Some of these results are doubtful; see the notes after them.", "structure": {"cell": {"a": 7.252, "b": 9.226, "c": 6.227}, "sites": [["Yb", "4c", 0.0399, 0.25, 0.1411], ["Yb", "8d", 0.1735, 0.0652, 0.6619], ["Ni", "4c", 0.3792, 0.25, 0.9504]], "relaxed_in": "r²SCAN", "starting_structure": "a calculated one from the Materials Project"}, "values": {"sites": {"Yb1": {"Vzz_1e21_V_per_m2": null}, "Yb2": {"Vzz_1e21_V_per_m2": null}, "Ni": {"Vzz_1e21_V_per_m2": 2.98, "asymmetry": 0.93, "Vzz_axis": "at 30° to its shortest bond (to Yb)", "isotope": "61Ni", "quadrupole_coupling_size_MHz": 11.7, "highest_NQR_line_MHz": 6.63}}}, "ground_state": {"method": "r²SCAN", "program": "our DFT code", "energy_above_hull_meV_per_atom": 0, "magnetic_order": "none"}, "notes_on_the_results": {"notes": ["In 10²¹ V/m², Vzz comes out as +9.56 (asymmetry 0.99) at Yb1 and +8.92 (asymmetry 0.39) at Yb2. That isn't given as a value, since the f shell may be partly filled, and this calculation can't be relied on for which of its orbitals are filled.", "By Löwdin's projections, Ni's d orbitals hold 8.91 electrons, and dxy + dx²−y² − (dxz + dyz)/2 − dz² is +0.01, with z along the axis of Vzz. These counts move charge from anions to cations, so they compare only between sites with like neighbours, and to about 0.03 electron. A positive imbalance makes Vzz more positive, but uneven p orbitals, which aren't counted, often outweigh it.", "Where the asymmetry is near 1, Vzz's sign and axis say little.", "The remaining notes are on the crystal's structure and ground state.", "Spin–orbit coupling takes the ground state's density of states at the Fermi level from 0.89 to 4.74 per eV per atom. So large a change may come from a sharp peak, and is then unreliable."]}, "run_times": {"this_property": ["Our DFT code, r²SCAN single point with electric field gradients, 2 runs (16 atoms): 43 s (240 k-points) and 1.7 min (480 k-points) on 16 vCPUs.", "Our DFT code, r²SCAN single point (16 atoms, 240 k-points): 72 s on 16 vCPUs (Intel Xeon).", "Together these used 58 vCPU-minutes."]}}